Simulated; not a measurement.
{"formula": "CoNi15Al4", "space_group": "P4/mmm", "property": "electric field gradients and quadrupole couplings", "method": {"name": "r²SCAN", "program": "our DFT code", "known_error": "In our tests on 74 crystals, none a known magnet or with a U, 83 quadrupole couplings lay typically 10% from the measured ones, but small ones can be far off, and in four salts with nearly degenerate d orbitals Fe's Mössbauer splittings were mostly 1.6 to 3 times too large."}, "notes": ["The gradients are for atoms at rest. Vzz is the tensor's principal value of largest size. A coupling is the size of eQVzz/h, for the isotope's tabulated quadrupole moment Q (Stone, IAEA, INDC(NDS)-0833, 2021). A site's number counts its element's sites in the structure's order.", "The gradients are those of the magnetic state, whose order, uneven filling of the orbitals or slight distortion can give a site a gradient or an asymmetry that the structure's symmetry forbids. Where it makes a site's atoms differ, the largest is given. An NQR line leaves out the hyperfine field of that order, which would split it.", "The remaining notes are on the crystal's structure and ground state.", "r²SCAN puts the magnetic metals Cr, Fe and Co too low in energy beside many of their compounds, so one that has been made can seem unstable, most of all where that element is among its competing phases.", "r²SCAN can give a metal moments that are too large, or that the real one lacks, and can choose the wrong order."], "caution": "Some of these results are doubtful; see the notes after them.", "values": {"sites": {"Co": {"Vzz_1e21_V_per_m2": -3.83, "asymmetry": 0.0, "isotope": "59Co", "quadrupole_coupling_size_MHz": 38.9, "highest_NQR_line_MHz": 8.34}, "Ni1": {"Vzz_1e21_V_per_m2": -1.29, "asymmetry": 0.0, "isotope": "61Ni", "quadrupole_coupling_size_MHz": 5.05, "highest_NQR_line_MHz": 2.52}, "Ni2": {"Vzz_1e21_V_per_m2": -1.49, "asymmetry": 0.16, "isotope": "61Ni", "quadrupole_coupling_size_MHz": 5.82, "highest_NQR_line_MHz": 2.92}, "Ni3": {"Vzz_1e21_V_per_m2": -1.39, "asymmetry": 0.0, "isotope": "61Ni", "quadrupole_coupling_size_MHz": 5.44, "highest_NQR_line_MHz": 2.72}, "Ni4": {"Vzz_1e21_V_per_m2": -1.57, "asymmetry": 0.0, "isotope": "61Ni", "quadrupole_coupling_size_MHz": 6.15, "highest_NQR_line_MHz": 3.08}, "Ni5": {"Vzz_1e21_V_per_m2": 0.27, "asymmetry": 0.43, "isotope": "61Ni", "quadrupole_coupling_size_MHz": 1.08, "highest_NQR_line_MHz": 0.555}, "Ni6": {"Vzz_1e21_V_per_m2": -1.61, "asymmetry": 0.2, "isotope": "61Ni", "quadrupole_coupling_size_MHz": 6.32, "highest_NQR_line_MHz": 3.18}, "Al1": {"Vzz_1e21_V_per_m2": -0.03}, "Al2": {"Vzz_1e21_V_per_m2": -0.02}}}, "structure": {"cell": {"a": 3.516, "c": 17.628}, "sites": [["Co", "1a", 0, 0, 0], ["Ni", "1c", 0.5, 0.5, 0], ["Ni", "2e", 0, 0.5, 0.5], ["Ni", "2h", 0.5, 0.5, 0.1987], ["Ni", "2h", 0.5, 0.5, 0.3995], ["Ni", "4i", 0, 0.5, 0.0978], ["Ni", "4i", 0, 0.5, 0.2993], ["Al", "2g", 0, 0, 0.1998], ["Al", "2g", 0, 0, 0.3999]], "relaxed_in": "r²SCAN", "starting_structure": "a calculated one from the Alexandria database"}, "ground_state": {"method": "r²SCAN", "program": "our DFT code", "energy_above_hull_meV_per_atom": 5, "magnetic_order": "ferromagnetic"}, "notes_on_the_results": {"notes": ["At Al2, a coarser mesh of k-points changes the gradient by 47%.", "By Löwdin's projections, Al1's p orbital along the axis of Vzz holds 0.88 electrons, and the two across it 0.85 each on average; Al2's p orbital along the axis of Vzz holds 0.84 electrons, and the two across it 0.84 each on average. These counts move charge from anions to cations, so they compare only between sites with like neighbours, and to about 0.03 electron. In our tests an imbalance of under 0.2 electron followed the gradient poorly.", "The gradient at Ni1, Ni2, Ni3, Ni4, Ni5 and Ni6 is less sure than the known error says. In our repeats of gradients over 0.3 × 10²¹ V/m² that passed our other checks, our DFT code's and VASP's sizes differed by over a quarter at 17 of 48 sites of Ni and 12 of 44 of Ir, against 4% of all others.", "At Co, Ni1, Ni2, Ni3, Ni4, Ni5 and Ni6, a coarser mesh of k-points may change the gradient by up to a quarter, or by 0.04 × 10²¹ V/m² where it is small.", "At Al1 the asymmetry comes out as 0.00, with Vzz along c, and 27Al's coupling and highest NQR line as 0.093 and 0.028 MHz. Only Vzz is given as a value, and it shows only that the gradient is near zero, since in a metal so small a one may be mostly the k-mesh's noise.", "At Al2 the asymmetry comes out as 0.00, with Vzz along c, and 27Al's coupling and highest NQR line as 0.061 and 0.018 MHz. Only Vzz is given as a value, and it shows only that the gradient is near zero, since in a metal so small a one may be mostly the k-mesh's noise."]}, "run_times": {"this_property": ["Our DFT code, r²SCAN single point with electric field gradients, 2 runs (20 atoms, spin-polarised): 65 s (392 k-points) and 2.4 min (900 k-points) on 16 vCPUs (Intel Xeon).", "Our DFT code, r²SCAN single point (20 atoms, 968 k-points, spin-polarised): 3.8 min on 16 vCPUs (Intel Xeon).", "Together these used 1.9 vCPU-hours."]}}